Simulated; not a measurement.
{"formula": "ZrCuAu2Zn2", "space_group": "P-3m1", "property": "optical response and colour of a metal", "method": {"name": "r²SCAN", "program": "dft", "known_error": "In our tests on 21 metals, its reflectance near 633 nm missed the measured one by 4 percentage points in the median, but by 19 to 28 in copper, TiN and AuAl₂, and in an earlier test by 38 in VN."}, "notes": ["The spectrum is that of independent particles, without local fields or spin–orbit coupling. The free electrons' damping isn't calculated, but taken as 0.1 eV. The transitions between bands are smeared by 0.1 eV, and their lifetimes, which would smooth peaks and dips, are left out.", "A reflectance is a flat surface's at normal incidence, and the colour is that of its mirror reflection in daylight. They and ε are means over polarisations. The film is free-standing and has that mean ε, and the sunlight is AM1.5G. The sphere is far smaller than the wavelength, and a value for a range is a mean over photon energy.", "r²SCAN puts the filled d bands of Au too high, so any transitions from them begin too low, in a true metal by some tenths of an eV.", "The lowest plasmon is taken as the first energy at which ε₁ rises through zero with an ε₂ under 2, or under 5 if that zero is sharp. The strongest peak of energy loss can lie far higher. Over 8 eV ε₁ often grazes zero, so the plasmon can be many eV wide, and another zero could have counted. Its energy hasn't been tested against measurement."], "values": {"unscreened_plasma_energy_of_free_electrons_eV": 4.78, "least_unscreened_plasma_energy_over_polarisations_eV": 4.4, "polarisation_of_plasmon_and_onset": "across c", "lowest_plasmon_eV": 12.6, "interband_onset_eV": null, "reflectance_percent": {"450 nm": 50, "550 nm": 52, "633 nm": 54, "650 nm": 56}, "permittivity_at_633_nm": {"ε1": -4.8, "ε2": 13}, "interband_ε2": {"0.5 eV": 75, "0.75 eV": 48, "1 eV": 35, "1.25 eV": 31, "1.5 eV": 24, "2 eV": 13, "3 eV": 12, "5 eV": 8.8}, "plasmonic_quality_−ε1/ε2_at_633_nm": 0.36, "colour_CIELAB": {"L*": 77, "a*": 1, "b*": 3, "C*": 3}, "sunlight_absorbed_by_an_opaque_piece_percent": 37, "daylight_through_a_10_nm_film_percent": 31, "width_of_hyperbolic_range_eV": 0.0, "absorption_of_a_small_sphere_in_water_um2_per_um3": {"400 to 700 nm": 19, "700 to 1350 nm": 5.2}, "mean_interband_ε2_from_800_to_2500_nm": 39}, "structure": {"cell": {"a": 4.378, "c": 5.93}, "sites": [["Zr", "1a", 0, 0, 0], ["Cu", "1b", 0, 0, 0.5], ["Au", "2d", "1/3", "2/3", 0.2425], ["Zn", "2d", "1/3", "2/3", 0.6903]], "relaxed_in": "r²SCAN", "starting_structure": "a calculated one from the Alexandria database"}, "ground_state": {"method": "r²SCAN", "program": "dft", "energy_above_hull_meV_per_atom": 59, "magnetic_order": "none"}, "notes_on_the_results": {"notes": ["The free electrons' plasma energy is 4.78 eV (5.0 across c and 4.4 along c). The plasmon is given for light polarised across c, where the crystal conducts best. That polarisation's ε₁ first rises through zero at 1.98 eV, but with an ε₂ of 12 that is too damped to count as a plasmon. The lowest zero that is sharp, or has little loss, is the plasmon at 12.60 eV.", "For light polarised across c, the ε₂ of the transitions between bands is already over 1 at 0.3 eV, the lowest energy that is looked at, so no onset is given. A clear window, in which it stays under 1 just above the plasmon, is looked for only where the plasmon lies under 5 eV.", "At 633 nm, by axis, ε is −0.53 + 12i across c and −13 + 15i along c. Depending on the polarisation, it reflects 46% across c and 70% along c, a contrast of 24 points.", "The absorption of a small sphere of it in water has no strong, clear peak between 0.5 and 5 eV, but rises to 59 μm² per μm³ by 5 eV. The sphere's plasmon needs ε₁ near −3.5 and a small ε₂.", "From 3.23 eV to 3.87 eV, ε₁ is negative for one polarisation and positive for another, and that is the widest of several such stretches. But to count as hyperbolic it has to be larger in size than ε₂ in both, and no such range is 0.05 eV wide. Within that stretch it comes nearest at 3.48 eV, where ε is 1.9 + 11i across c and −3.8 + 11i along c."]}, "run_times": {"this_property": ["r²SCAN single point with independent-particle optics (6 atoms, 800 k-points, 83 bands, k·p interpolation between the k-points): 56 s on 4 vCPUs (AMD EPYC)."]}}